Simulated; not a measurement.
{"formula": "Ga4As3P", "space_group": "P-43m", "property": "electric field gradients and quadrupole couplings", "method": {"name": "r²SCAN", "program": "dft", "known_error": "In our tests on 74 crystals, 83 quadrupole couplings of various elements lay typically 10% from the measured ones, and within 25% four times in five, though small ones can be far off."}, "notes": ["The gradients are for atoms at rest. Vzz is the tensor's principal value of largest size. A coupling is the size of eQVzz/h, for the isotope's tabulated quadrupole moment Q (Stone, IAEA, INDC(NDS)-0833, 2021).", "The remaining notes are on the crystal's structure and ground state.", "The gap in r²SCAN is typically 20 to 30% too narrow, by our tests."], "structure": {"cell": {"a": 5.611}, "sites": [["Ga", "4e", 0.2457, 0.2457, 0.2457], ["As", "3c", 0, 0.5, 0.5], ["P", "1a", 0, 0, 0]], "relaxed_in": "r²SCAN", "starting_structure": "an ordered model of a disordered alloy, made by putting other elements into a structure from the Materials Project or the Crystallography Open Database and relaxing it with the learned potential PET-OMat"}, "values": {"sites": {"Ga": {"Vzz_1e21_V_per_m2": -0.41, "asymmetry": 0.0, "isotope": "69Ga", "quadrupole_coupling_size_MHz": 1.7, "highest_NQR_line_MHz": 0.849}, "As": {"Vzz_1e21_V_per_m2": -1.2, "asymmetry": 0.0, "Vzz_axis": "along ⟨100⟩", "isotope": "75As", "quadrupole_coupling_size_MHz": 8.99, "highest_NQR_line_MHz": 4.5}, "P": {"Vzz_1e21_V_per_m2": 0.0}}}, "ground_state": {"method": "r²SCAN", "program": "dft", "energy_above_hull_meV_per_atom": 5, "magnetic_order": "none"}, "notes_on_the_results": {"notes": ["Among the atoms of As, Vzz lies along 3 different directions.", "By Löwdin's projections, As's p orbital along the axis of Vzz holds 1.22 electrons, and the two across it 1.21 each on average. These counts move charge from anions to cations, so they compare only between sites with like neighbours, and to about 0.03 electron. In our tests an imbalance of under 0.2 electron followed the gradient poorly."]}, "run_times": {"this_property": ["r²SCAN single point with electric field gradients (8 atoms, 256 k-points): 5 s on 4 vCPUs (AMD EPYC).", "r²SCAN single point (8 atoms, 256 k-points): 10 s on 4 vCPUs (AMD EPYC).", "Together these used 60 vCPU-seconds."]}}